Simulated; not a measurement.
{"formula": "Ca3Ti5O12", "space_group": "C2/c", "property": "electric field gradients and quadrupole couplings", "method": {"name": "r²SCAN+U (U = 1.4 eV on Ti)", "program": "dft", "known_error": "In our tests on 74 crystals, none a known magnet or with a U, 83 quadrupole couplings lay typically 10% from the measured ones, but small ones can be far off, and in four salts with nearly degenerate d orbitals Fe's Mössbauer splittings were mostly 1.6 to 3 times too large."}, "notes": ["The gradients are for atoms at rest. Vzz is the tensor's principal value of largest size. A coupling is the size of eQVzz/h, for the isotope's tabulated quadrupole moment Q (Stone, IAEA, INDC(NDS)-0833, 2021). A site's number counts its element's sites in the structure's order.", "The gradients are those of the magnetic state, whose order, uneven filling of the orbitals or slight distortion can give a site a gradient or an asymmetry that the structure's symmetry forbids. Where it makes a site's atoms differ, the largest is given. An NQR line leaves out the hyperfine field of that order, which would split it.", "The remaining notes are on the crystal's structure and ground state.", "The crystal's structure is within 0.1 Å of space group R-3c.", "r²SCAN+U can choose the wrong magnetic order, or give one to a crystal that really has none.", "A U can give moments to a compound with one d electron that really has none, as it does the metal SrVO₃, and VO₂, whose ions really pair.", "With a U, an order of the d orbitals can distort a crystal far more than it really does."], "caution": "Some of these results are doubtful; see the notes after them.", "values": {"sites": {"Ca1": {"Vzz_1e21_V_per_m2": -1.32, "asymmetry": 0.46, "isotope": "43Ca", "quadrupole_coupling_size_MHz": 1.31, "highest_NQR_line_MHz": 0.274}, "Ca2": {"Vzz_1e21_V_per_m2": -1.51, "asymmetry": 0.66, "isotope": "43Ca", "quadrupole_coupling_size_MHz": 1.49, "highest_NQR_line_MHz": 0.304}, "Ca3": {"Vzz_1e21_V_per_m2": -1.88, "asymmetry": 0.83, "isotope": "43Ca", "quadrupole_coupling_size_MHz": 1.85, "highest_NQR_line_MHz": 0.368}, "Ca4": {"Vzz_1e21_V_per_m2": -1.6, "asymmetry": 0.63, "isotope": "43Ca", "quadrupole_coupling_size_MHz": 1.58, "highest_NQR_line_MHz": 0.325}, "Ti1": {"Vzz_1e21_V_per_m2": 5.81, "asymmetry": 0.13, "Vzz_axis": "towards a neighbouring O", "isotope": "49Ti", "quadrupole_coupling_size_MHz": 34.7, "highest_NQR_line_MHz": 7.42}, "Ti2": {"Vzz_1e21_V_per_m2": 5.29, "asymmetry": 0.17, "Vzz_axis": "towards a neighbouring O", "isotope": "49Ti", "quadrupole_coupling_size_MHz": 31.6, "highest_NQR_line_MHz": 6.75}, "Ti3": {"Vzz_1e21_V_per_m2": 6.25, "asymmetry": 0.12, "Vzz_axis": "towards a neighbouring O", "isotope": "49Ti", "quadrupole_coupling_size_MHz": 37.3, "highest_NQR_line_MHz": 7.99}, "Ti4": {"Vzz_1e21_V_per_m2": 5.59, "asymmetry": 0.12, "Vzz_axis": "towards a neighbouring O", "isotope": "49Ti", "quadrupole_coupling_size_MHz": 33.4, "highest_NQR_line_MHz": 7.15}, "Ti5": {"Vzz_1e21_V_per_m2": -5.4, "asymmetry": 0.23, "Vzz_axis": "at 47° to its shortest bond (to O)", "isotope": "49Ti", "quadrupole_coupling_size_MHz": 32.2, "highest_NQR_line_MHz": 6.87}, "Ti6": {"Vzz_1e21_V_per_m2": -5.33, "asymmetry": 0.19, "Vzz_axis": "at 47° to its shortest bond (to O)", "isotope": "49Ti", "quadrupole_coupling_size_MHz": 31.9, "highest_NQR_line_MHz": 6.8}, "Ti7": {"Vzz_1e21_V_per_m2": -5.22, "asymmetry": 0.09, "Vzz_axis": "at 47° to its shortest bond (to O)", "isotope": "49Ti", "quadrupole_coupling_size_MHz": 31.2, "highest_NQR_line_MHz": 6.68}, "O1": {"Vzz_1e21_V_per_m2": 1.25, "asymmetry": 0.88, "isotope": "17O", "quadrupole_coupling_size_MHz": 0.775, "highest_NQR_line_MHz": 0.209}, "O2": {"Vzz_1e21_V_per_m2": 1.18, "asymmetry": 0.7, "isotope": "17O", "quadrupole_coupling_size_MHz": 0.73, "highest_NQR_line_MHz": 0.203}, "O3": {"Vzz_1e21_V_per_m2": 1.18, "asymmetry": 0.98, "isotope": "17O", "quadrupole_coupling_size_MHz": 0.728, "highest_NQR_line_MHz": 0.193}, "O4": {"Vzz_1e21_V_per_m2": -1.48, "asymmetry": 0.7, "isotope": "17O", "quadrupole_coupling_size_MHz": 0.919, "highest_NQR_line_MHz": 0.256}, "O5": {"Vzz_1e21_V_per_m2": 1.23, "asymmetry": 0.99, "isotope": "17O", "quadrupole_coupling_size_MHz": 0.763, "highest_NQR_line_MHz": 0.202}, "O6": {"Vzz_1e21_V_per_m2": 1.13, "asymmetry": 0.35, "isotope": "17O", "quadrupole_coupling_size_MHz": 0.699, "highest_NQR_line_MHz": 0.205}, "O7": {"Vzz_1e21_V_per_m2": 1.24, "asymmetry": 0.56, "isotope": "17O", "quadrupole_coupling_size_MHz": 0.765, "highest_NQR_line_MHz": 0.217}, "O8": {"Vzz_1e21_V_per_m2": 1.17, "asymmetry": 0.91, "isotope": "17O", "quadrupole_coupling_size_MHz": 0.723, "highest_NQR_line_MHz": 0.194}, "O9": {"Vzz_1e21_V_per_m2": 1.12, "asymmetry": 0.53, "isotope": "17O", "quadrupole_coupling_size_MHz": 0.695, "highest_NQR_line_MHz": 0.199}, "O10": {"Vzz_1e21_V_per_m2": 1.09, "asymmetry": 0.75, "isotope": "17O", "quadrupole_coupling_size_MHz": 0.672, "highest_NQR_line_MHz": 0.185}, "O11": {"Vzz_1e21_V_per_m2": 1.17, "asymmetry": 0.75, "isotope": "17O", "quadrupole_coupling_size_MHz": 0.727, "highest_NQR_line_MHz": 0.201}, "O12": {"Vzz_1e21_V_per_m2": 1.23, "asymmetry": 0.95, "isotope": "17O", "quadrupole_coupling_size_MHz": 0.763, "highest_NQR_line_MHz": 0.204}}}, "structure": {"cell": {"a": 12.593, "b": 17.816, "c": 10.891, "beta": 125.3}, "sites": [["Ca", "4e", 0, 0.1244, 0.25], ["Ca", "4e", 0, 0.6251, 0.25], ["Ca", "8f", 0.0616, 0.1871, 0.6249], ["Ca", "8f", 0.1871, 0.437, 0.3758], ["Ti", "4a", 0, 0, 0], ["Ti", "4b", 0, 0.5, 0], ["Ti", "4c", 0.25, 0.25, 0], ["Ti", "4d", 0.25, 0.25, 0.5], ["Ti", "8f", 0.0621, 0.3118, 0.1254], ["Ti", "8f", 0.1888, 0.0624, 0.8743], ["Ti", "8f", 0.249, 0.1247, 0.2474], ["O", "8f", 0.0079, 0.4067, 0.1208], ["O", "8f", 0.0541, 0.2384, 0.4145], ["O", "8f", 0.08, 0.0992, 0.097], ["O", "8f", 0.086, 0.293, 0.9789], ["O", "8f", 0.1112, 0.0098, 0.4146], ["O", "8f", 0.1356, 0.4494, 0.7075], ["O", "8f", 0.1375, 0.1568, 0.8807], ["O", "8f", 0.1378, 0.4591, 0.9804], ["O", "8f", 0.1469, 0.0608, 0.6846], ["O", "8f", 0.1834, 0.2989, 0.8015], ["O", "8f", 0.2109, 0.3079, 0.3202], ["O", "8f", 0.233, 0.1473, 0.3976]], "relaxed_in": "r²SCAN+U (U = 1.4 eV on Ti)", "starting_structure": "a calculated one from the Alexandria database"}, "ground_state": {"method": "r²SCAN+U", "program": "dft", "energy_above_hull_meV_per_atom": 9, "magnetic_order": "antiferromagnetic", "kind_of_order_is_decided_in_this_method": false}, "notes_on_the_results": {"notes": ["Where the asymmetry is near 1, Vzz's sign and axis say little.", "The remaining notes are on the crystal's structure and ground state.", "The crystal's relaxation began in space group Ia-3d with 80 atoms in the primitive cell, and didn't keep that symmetry.", "The magnetic order is undecided, since the lowest states are too close to rank with confidence.", "The electrons with a U may settle in several states, and this is the lowest that a search found in this cell."]}, "run_times": {"this_property": ["r²SCAN+U single point with electric field gradients (80 atoms, 48 k-points, spin-polarised): 6.0 min on 16 vCPUs (AMD EPYC)."]}}